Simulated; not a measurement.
{"formula": "W2.5Ta2.5Si3", "space_group": "I4/mcm", "property": "random alloy", "of": {"alloy": "(W1-xTax)5Si3", "x": 0.5}, "method": {"name": "r²SCAN on a special quasirandom cell of 64 atoms, at 0 K and without the entropy of mixing", "program": "The DFT code, and icet 4.0 for the arrangement", "known_error": "We have no test on such alloys, and in our tests on eight alloys of two metals, the mixing energy missed the measured or fitted one by 17 meV per atom on average, and by 48 in Cu–Au."}, "notes": ["Neither end member was found to have moments, and the cell was calculated without spin.", "In so small a cell the nearest of the shared sites are filled in an ordered way, and not at random.", "W is spread evenly over 2 kinds of site, though real atoms may prefer one.", "The formation energy is relative to bcc W, bcc Ta and diamond Si."], "structure": {"cell": {"a": 9.766, "c": 5.029}, "sites": [[{"W": 0.5, "Ta": 0.5}, "4b", 0, 0.5, 0.25], [{"W": 0.5, "Ta": 0.5}, "16k", 0.075, 0.2224, 0], ["Si", "4a", 0, 0, 0.25], ["Si", "8h", 0.1672, 0.6672, 0]], "relaxed_in": "r²SCAN", "starting_structure": "one between the relaxed W5Si3 and Ta5Si3, both begun in the structure of W5Si3, which is a calculated one from the Materials Project"}, "values": {"mixing_energy_meV_per_atom": -15.3, "interaction_parameter_eV_per_shared_site": -0.098, "formation_energy_eV_per_atom": -0.402, "density_g_per_cm3": 13.79, "volume_Å3_per_atom": 14.99, "volume_above_vegards_law_percent": -0.2}, "ground_state": {"method": "r²SCAN", "program": "dft", "energy_above_hull_meV_per_atom": 44}, "notes_on_the_results": {"notes": ["Among measured and predicted phases the hull is of TaWSi (P-62m), WSi2 (I4/mmm) and Ta5Si3 (I4/mcm), and lies 59 meV per atom below the end members in this structure, from which the mixing energy is taken.", "The mixing energy takes the end members on the cell's own k-points, and would be −15.0 meV per atom with them on their usual meshes. In our tests on small cells of metals, the k-points left errors of up to 4 meV per atom in the mixing energy.", "The structure is the supercell's average, in W5Si3's symmetry, and the atoms lie up to 0.08 Å from its sites. A learned potential took the relaxation's first steps, and DFT finished it."]}, "run_times": {"this_property": ["r²SCAN single point, 5 runs (16 atoms): from 12 s (45 k-points, spin-polarised) to 18 s (160 k-points, light settings) on 4 vCPUs, summing to 76 s.", "r²SCAN relaxation, 2 runs (16 atoms, 4 steps): 20 s (160 k-points) and 30 s (375 k-points) on 4 vCPUs (Intel Xeon 6975P-C).", "r²SCAN single point with band energies (16 atoms, 192 k-points, bands at 129 k-points): 23 s on 4 vCPUs (AMD EPYC 9R45).", "r²SCAN single point with density of states (16 atoms, 81 k-points, 648-point k-mesh for the density of states): 31 s on 4 vCPUs (Intel Xeon Platinum 8259CL).", "r²SCAN+SOC single point with density of states (16 atoms, 81 k-points, 648-point k-mesh for the density of states): 45 s on 4 vCPUs (AMD EPYC 9R45).", "The learned potential PET-MAD, first guess at the structure, which DFT may not use (16 atoms): 13 s on 4 vCPUs (Intel Xeon).", "r²SCAN single point, 5 runs (16 atoms): from 10 s (160 k-points, light settings) to 35 s (360 k-points) on 4 vCPUs (Intel Xeon), summing to 1.8 min.", "r²SCAN single point, 3 runs: from 39 s (16 atoms, 480 k-points) to 4.3 min (64 atoms, 120 k-points) on 16 vCPUs, summing to 5.9 min.", "r²SCAN relaxation, 2 runs: 12 s (16 atoms, 160 k-points, 4 steps) and 3.3 min (64 atoms, 48 k-points, 5 steps) on 16 vCPUs (Intel Xeon).", "r²SCAN single point with band energies (16 atoms, 180 k-points, bands at 129 k-points): 10 s on 16 vCPUs (AMD EPYC).", "The learned potential PET-MAD, relaxations of the shaken end members, with the choice of their supercell (64 atoms): 24 s on 4 vCPUs (AMD EPYC).", "icet and the learned potential PET-MAD, search for a special quasirandom structure, and its relaxation to start DFT from (64 atoms): 26 s on 4 vCPUs (AMD EPYC).", "Together these used 3.0 vCPU-hours.", "Of these, the runs added for a random alloy's supercell (methods run: r²SCAN, a learned potential) used 2.9 vCPU-hours.", "A calculation may also rest on runs that weren't added for it.", "Its runs, timed or not, include those on its pure end members."]}}